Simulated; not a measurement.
{"material": "amorphous Ge₃₀Sb₁₃As₁₂Te₄₅", "nominal_atomic_percent": {"As": 12.0, "Ge": 30.0, "Sb": 13.0, "Te": 45.0}, "how_its_cells_were_made": "A learned potential (a NEP) cooled 6 melts of about 100 atoms (starting temperature 1200 K) at 0.7 to 2.1 K/ps, under 0.3 GPa, and another, PET-MAD, annealed them. VASP, in r²SCAN+rVV10 without spin, then relaxed each glass's atoms and volume at 0 K. The melts were cooled under a load, which was chosen to bring six trial glasses near their measured densities. So fast a quench leaves more disorder than a real glass has, and the composition may really crystallise or unmix.", "cell": "Number 2 of 6. One cell's values scatter about the glass's.", "atoms_in_the_cell": {"As": 12, "Ge": 31, "Sb": 14, "Te": 46}, "structure": {"method": "A learned potential's quench, last relaxed in r²SCAN+rVV10 by our DFT code.", "cubic_cell_side_angstrom": 14.812, "positions_angstrom": {"As": [[4.28, 1.63, 2.39], [10.45, 13.73, 8.91], [14.09, 9.56, 5.28], [0.05, 13.89, 14.6], [2.48, 10.98, 5.27], [8.53, 1.62, 12.58], [0.28, 10.63, 12.9], [9.64, 8.48, 8.55], [8.2, 5.24, 14.47], [9.97, 12.15, 10.76], [6.07, 3.37, 2.24], [1.46, 8.95, 6.35]], "Ge": [[12.35, 6.18, 0.93], [0.85, 0.3, 10.96], [12.78, 13.74, 1.04], [11.96, 13.06, 11.96], [4.71, 7.15, 11.93], [14.28, 0.88, 12.97], [0.07, 14.18, 4.74], [7.23, 8.18, 9.19], [4.15, 9.42, 4.38], [7.66, 14.27, 5.88], [10.92, 9.91, 10.04], [14.06, 8.96, 11.39], [1.09, 0.66, 1.31], [5.34, 13.93, 5.07], [14.71, 8.81, 3.05], [1.38, 8.98, 14.54], [9.01, 2.95, 14.63], [2.56, 7.47, 4.61], [9.76, 6.4, 1.29], [8.64, 13.71, 14.19], [8.03, 13.76, 8.27], [5.84, 5.02, 0.36], [0.9, 6.48, 2.97], [11.5, 0.0, 4.38], [8.75, 10.36, 7.02], [2.58, 10.79, 11.98], [6.28, 2.68, 7.48], [12.63, 7.55, 5.4], [5.47, 14.2, 2.54], [5.9, 13.37, 11.92], [5.02, 6.85, 7.65]], "Sb": [[9.61, 5.62, 12.15], [2.47, 13.82, 8.31], [0.41, 4.09, 9.95], [11.28, 2.75, 9.35], [8.62, 2.42, 2.44], [4.62, 12.13, 1.02], [12.36, 6.47, 7.95], [2.18, 1.75, 7.26], [3.02, 7.16, 9.72], [10.53, 10.17, 2.39], [14.48, 2.81, 2.08], [4.35, 12.12, 6.85], [6.22, 5.67, 4.18], [8.02, 14.41, 1.93]], "Te": [[10.39, 8.83, 4.87], [13.35, 9.75, 8.97], [5.11, 6.97, 1.89], [11.31, 12.09, 14.42], [2.96, 10.0, 9.52], [12.38, 4.96, 10.68], [8.74, 8.74, 0.78], [3.26, 13.23, 12.6], [7.38, 5.69, 8.03], [7.21, 11.46, 9.07], [6.19, 8.43, 5.81], [0.26, 5.6, 7.53], [3.94, 9.14, 13.65], [11.68, 0.8, 12.44], [13.95, 1.73, 4.95], [1.67, 10.4, 1.94], [6.84, 11.66, 14.04], [8.17, 3.57, 10.8], [11.33, 3.85, 13.82], [1.13, 6.46, 0.35], [3.26, 3.08, 9.48], [6.32, 0.64, 9.34], [2.07, 3.93, 2.99], [4.36, 4.79, 13.01], [9.11, 5.41, 3.63], [8.42, 1.94, 5.91], [7.23, 7.86, 11.88], [11.02, 12.02, 7.01], [11.61, 8.74, 12.34], [6.23, 0.76, 13.58], [11.5, 1.04, 1.81], [0.03, 3.23, 13.86], [4.55, 1.6, 5.61], [3.21, 1.46, 14.8], [13.1, 5.61, 3.58], [13.03, 12.63, 3.47], [12.8, 8.94, 1.21], [9.17, 12.99, 4.13], [0.1, 12.93, 7.02], [3.53, 5.38, 5.89], [2.18, 14.05, 3.25], [0.74, 6.86, 11.74], [11.17, 4.11, 6.86], [5.99, 10.62, 2.98], [14.31, 12.8, 10.74], [14.1, 1.58, 9.02]]}}, "density": {"method": "The volume that VASP's r²SCAN+rVV10 gave after the learned potential's quench.", "known_error": "It was about 4% under the measured density in 32 chalcogenide glasses and films.", "g_per_cm3": 5.48}, "thermal_conductivity": {"method": "Calculated by the harmonic theory of Allen and Feldman, in r²SCAN+rVV10 without spin, by our plane-wave PAW DFT code. That relaxed the cell's atoms again at its volume, to 0.003 eV/Å, and found its force constants by perturbation theory, at 300 eV and Γ. They were interpolated to 4×4×4 wavevectors, with the long-ranged forces of the Born charges. A mode's diffusivity sums its couplings to the others by the heat flux, and we gave that sum's delta function a Gaussian's standard deviation of 0.31 meV, which is four spacings of the lower half of the modes. The modes have Bose–Einstein statistics, and the structure is frozen at every temperature. Anharmonicity, the long free paths of sound waves, any electrons' heat and a film's interfaces are left out.", "known_error": "It usually reads low, and it failed its check on changes. For about 35 chalcogenide glasses and films at room temperature, it gave a median of about 0.75 of the measured value, and 0.6 to 1.15 for eight in ten. Most bulk selenides read about 0.7, as did Ge₂Sb₂Te₅, the best-measured film, while one laboratory's films and two Te-rich glasses mostly read high. It followed the changes among bulk Ge–Ga–Se glasses, but among like tellurides it did worse than assuming none. Other temperatures are unchecked, and many such glasses soften or crystallise below 600 K.", "at_300_k_w_per_m_k": 0.156, "along_x_y_and_z_at_300_k_w_per_m_k": [0.172, 0.142, 0.155], "by_temperature_w_per_m_k": {"100 K": 0.145, "150 K": 0.152, "200 K": 0.154, "250 K": 0.156, "300 K": 0.156, "400 K": 0.157, "500 K": 0.158, "600 K": 0.158}}, "dielectric_response": {"method": "Perturbation theory in r²SCAN+rVV10 by our DFT code, on one shifted k-point, with the ions' part from the harmonic modes at Γ. One soft mode can dominate that part in a cell.", "known_error": "These weren't checked against measurements, and defect levels in a quenched cell's gap can inflate them. In 99 chalcogenide cells the electronic constant was a median 6% above that of a method in VASP, and the static one 9%. In this cell, the program warned that the k-points may be too few for this response.", "electronic_dielectric_constant": 19.7, "static_dielectric_constant": 35.1, "mean_born_charges_e": {"As": -0.37, "Ge": 1.76, "Sb": 2.61, "Te": -1.89}}, "notes_on_the_results": {"remarks": ["1 of the 6 melts showed Bragg peaks at first, and ended amorphous only when cooled again, faster."]}, "run_times": ["r²SCAN+rVV10 relaxation, perturbation theory with a field and Allen–Feldman sums in our DFT code (103 atoms): 2,938 s on 16 vCPUs (AMD EPYC)."]}